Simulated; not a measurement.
{"formula": "YbAsS", "space_group": "Pnma", "property": "orbital make-up of the electronic states", "method": {"name": "r²SCAN, with Löwdin's projections of the states", "program": "our DFT code", "known_error": "In our tests on 61 crystals, our DFT code and VASP agreed within 0.05 eV on a centre and 1 point on a share nine times in ten, but another choice of orbitals often changes a share by 10 to 60% of itself, and typically moves a centre by 0.1 eV, or by 0.3 for an early metal's d and 0.7 for a metal's p."}, "notes": ["Our DFT code projects the states on free atoms' orbitals, made orthogonal by Löwdin's method, and our own script averages over energy, so counts and shares are approximate.", "A shell's centre is the mean energy of the middle 80% of its filled states, over all its element's atoms, and its marks are the means around their 10% and 90% points. Its count includes its share of the bonds, so a formally empty shell has one too.", "Energies are from the Fermi level, and states are counted down to −12 eV, or −17 for Yb 5d, As 4s, As 4p and S 3p. A shell may have gaps between its marks, so its centre is a mean and needn't be a level. Weight in a distant band can pull a mark far out, and the centre too.", "Densities of states are of both spins, and are converged to about 5%, except beside narrow peaks and in dips. Those at the Fermi level are averaged over about 0.1 eV, so beside a steep edge they take in its tail.", "The rest of the states lies in shells that aren't named, such as most elements' outer s, or in no orbital, as between the atoms. Most metals' empty p shells aren't projected on, so their neighbours' counts and shares take in part of that weight.", "The d shell of Yb is wide enough to take in part of the neighbours' states, so its weight in the filled states and at the Fermi level can be too high.", "These states are calculated without spin–orbit coupling, which would split Yb 4f.", "The remaining notes are on the crystal's structure and ground state.", "r²SCAN binds trivalent Yb too weakly, by about 0.6 eV for each Yb atom beyond its usual error, and divalent YbCl₂ by 0.4, in our tests against measurement. It also puts Yb's filled 4f levels too high, which narrows the gap of a compound of divalent Yb or closes it.", "r²SCAN can give a metal moments that are too large, or that the real one lacks, and can choose the wrong order."], "caution": "The crystal's structure or ground state is in some doubt; see the notes after the results.", "values": {"filled_shells": {"Yb 5d": {"electrons_per_atom": 1.8, "centre_eV": null, "lower_mark_eV": null, "upper_mark_eV": -1.3}, "Yb 4f": {"electrons_per_atom": 13.5, "centre_eV": -0.99, "lower_mark_eV": -1.5, "upper_mark_eV": -0.5}, "As 4s": {"electrons_per_atom": 1.6, "centre_eV": -10.37, "lower_mark_eV": -13.4, "upper_mark_eV": -4.3}, "As 4p": {"electrons_per_atom": 3.3, "centre_eV": null, "lower_mark_eV": null, "upper_mark_eV": -0.7}, "S 3p": {"electrons_per_atom": 4.6, "centre_eV": -2.96, "lower_mark_eV": -4.4, "upper_mark_eV": -1.3}}, "states_at_the_fermi_level_per_eV_per_atom": 1.36, "mean_states_per_eV_per_atom_in_ranges_from_the_fermi_level": {"−1.5 to 0 eV": 3.07, "−0.3 to 0 eV": 0.82, "0 to 0.3 eV": 0.67, "0 to 1.5 eV": 0.23}, "shares_at_the_fermi_level_percent": {"Yb 4f": 85, "As 4p": 8, "S 3p": 3, "Yb 5d": 3, "the rest": 1}, "states_at_the_fermi_level_per_eV_per_atom_of_its_element": {"Yb 5d": 0.11, "Yb 4f": 3.48, "As 4s": 0.02, "As 4p": 0.32, "S 3p": 0.14}}, "structure": {"cell": {"a": 17.472, "b": 3.79, "c": 3.913}, "sites": [["Yb", "4c", 0.1575, 0.25, 0.2809], ["As", "4c", 0.006, 0.25, 0.698], ["S", "4c", 0.3169, 0.25, 0.287]], "relaxed_in": "r²SCAN", "starting_structure": "a calculated one from the Materials Project"}, "ground_state": {"method": "r²SCAN", "program": "our DFT code", "energy_above_hull_meV_per_atom": 103, "magnetic_order": "antiferromagnetic", "kind_of_order_is_decided_in_this_method": false}, "notes_on_the_results": {"notes": ["Part of Yb 5d lies far down, among the s bands, which pull its lower mark down to −12.7 eV, and can pull its centre too, which comes out at −5.34 eV, so neither is given as a value.", "Part of As 4p lies far down, among the s bands, which pull its lower mark down to −7.7 eV, and can pull its centre too, which comes out at −2.95 eV, so neither is given as a value.", "Within 1.5 eV of the Fermi level the density of states, per eV and atom and averaged over about 0.1 eV, is highest (10.29) at −1.10 eV. It stays above half of that from −1.23 to −0.98 eV. Unaveraged, it is under 0.002, as in a gap or a very light band, from about +0.88 to +1.08 eV.", "The remaining notes are on the crystal's structure and ground state.", "The magnetic order is undecided, since the lowest states are too close to rank with confidence.", "With an open 4f shell on Yb, the crystal may really have a gap: in our tests r²SCAN left none in NaYbS₂, to which HSE06 gave 2.2 eV."]}, "run_times": {"this_property": ["Our DFT code, r²SCAN single point with density of states (12 atoms, 243 k-points, 1,156-point k-mesh for the density of states, spin-polarised): 4.5 min on 16 vCPUs (AMD EPYC)."]}}